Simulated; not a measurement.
{"formula": "V4CrGa4", "space_group": "I4/mmm", "property": "electric field gradients and quadrupole couplings", "method": {"name": "r²SCAN", "program": "dft", "known_error": "In our tests on 74 crystals, none a known magnet or with a U, 83 quadrupole couplings lay typically 10% from the measured ones, but small ones can be far off, and in four salts with nearly degenerate d orbitals Fe's Mössbauer splittings were mostly 1.6 to 3 times too large."}, "notes": ["The gradients are for atoms at rest. Vzz is the tensor's principal value of largest size. A coupling is the size of eQVzz/h, for the isotope's tabulated quadrupole moment Q (Stone, IAEA, INDC(NDS)-0833, 2021).", "The gradients are those of the magnetic state, whose order, uneven filling of the orbitals or slight distortion can give a site a gradient or an asymmetry that the structure's symmetry forbids. Where it makes a site's atoms differ, the largest is given. An NQR line leaves out the hyperfine field of that order, which would split it.", "The remaining notes are on the crystal's structure and ground state.", "r²SCAN puts the magnetic metals Cr, Fe and Co too low in energy beside many of their compounds, so one that has been made can seem unstable, most of all where that element is among its competing phases.", "r²SCAN can give a metal moments that are too large, or that the real one lacks, and can choose the wrong order."], "caution": "Some of these results are doubtful; see the notes after them.", "values": {"sites": {"V": {"Vzz_1e21_V_per_m2": 2.87, "asymmetry": 0.86, "isotope": "51V", "quadrupole_coupling_size_MHz": 3.6, "highest_NQR_line_MHz": 0.711}, "Cr": {"Vzz_1e21_V_per_m2": 2.97, "asymmetry": 0.11, "isotope": "53Cr", "quadrupole_coupling_size_MHz": 10.8, "highest_NQR_line_MHz": 5.4}, "Ga": {"Vzz_1e21_V_per_m2": -4.63, "asymmetry": 0.72, "Vzz_axis": "at right angles to c", "isotope": "69Ga", "quadrupole_coupling_size_MHz": 19.2, "highest_NQR_line_MHz": 10.4}}}, "structure": {"cell": {"a": 8.779, "c": 3.26}, "sites": [["V", "8i", 0.3381, 0, 0], ["Cr", "2a", 0, 0, 0], ["Ga", "8h", 0.3322, 0.3322, 0]], "relaxed_in": "r²SCAN", "starting_structure": "a calculated one from the Alexandria database"}, "ground_state": {"method": "r²SCAN", "program": "dft", "energy_above_hull_meV_per_atom": 85, "magnetic_order": "antiferromagnetic"}, "notes_on_the_results": {"notes": ["By Löwdin's projections, Ga's p orbital along the axis of Vzz holds 0.91 electrons, and the two across it 0.78 each on average. These counts move charge from anions to cations, so they compare only between sites with like neighbours, and to about 0.03 electron. In our tests an imbalance of under 0.2 electron followed the gradient poorly.", "At V and Cr, a coarser mesh of k-points may change the gradient by up to a quarter, or by 0.04 × 10²¹ V/m² where it is small.", "Where the asymmetry is near 1, Vzz's sign and axis say little.", "The remaining notes are on the crystal's structure and ground state.", "In its magnetic order, a distortion strains the crystal by up to 0.7% and shifts atoms by up to 0.04 Å, which is averaged out in the structure that is given."]}, "run_times": {"this_property": ["r²SCAN single point with electric field gradients, 2 runs (18 atoms, spin-polarised): 1.7 min (384 k-points) and 2.7 min (768 k-points) on 16 vCPUs (Intel Xeon).", "r²SCAN single point (18 atoms, 384 k-points, spin-polarised): 2.1 min on 16 vCPUs (Intel Xeon).", "Together these used 1.7 vCPU-hours."]}}